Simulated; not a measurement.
{"material": "amorphous SiO₂/largely crystalline HfO₂ with an oxide layer of 50% Gd and 50% Y", "family": "dipole layers between amorphous silica and largely crystalline hafnia", "design": {"dopant": "Y", "codopant": "Gd", "share": 50}, "added_cations_1e14_per_cm2": {"Gd": 3.63, "Y": 3.63}, "method": "Learned potentials made this structure. NEP89 quenched the two films, and PET-MAD relaxed them, and then, with every mass set to 25 u, melted the middle of the stack at 5000 K, held it at 3200 K for 4.5 ps, cooled it to 1400 K in 9 ps and then to 100 K, and relaxed it. r²SCAN in VASP at 420 eV (PAW, Γ point, dipole correction) then relaxed it for up to 12 steps, towards 0.12 eV/Å. Atoms tagged 0 stayed where the potentials put them, and those tagged 2 moved as one body. A threshold shift is the vacuum step of a blank, which is the same stack with a layer of HfO₂, less this stack's. The learned potential is poor for open 4f shells, so it melted Y in place of Gd, and only the DFT relaxation tells the two apart. There Gd is trivalent, with its 4f electrons held in the core, so their levels are left out of the gap. Our DFT code has no PAW file of Eu, Gd or Yb with 4f in the core, so VASP calculated these cells. The undoped ones are our DFT code's.", "check_against_measurements": "This method missed its check: for six elements, differences between mean shifts were 0.32 V off, where 0.25 was allowed and predicting no change gives 0.44. That supports a large change's direction, and not its size. The other quantities are unchecked. Measured with Gd alone, in other stacks: about −0.35 V from a cap of unknown dose, though +0.11 V without the gate's silicon overlayer (Caraveo-Frescas et al., Applied Physics Letters, 2012). Measured with Y alone, in other stacks: −0.14 V for 0.1 nm of its oxide, and −0.22 V for 0.7 nm (Zheng et al., IEEE Transactions on Electron Devices, 2022).", "limits": "There is no silicon channel, gate metal or fixed charge, and the layer was put at the interface by hand. The potentials have no explicit long-range electrostatics. PET-MAD's energies favour large dipoles more than r²SCAN's do, so it probably exaggerates differences between layers. The slab's free faces can set its gap. The melt's height is fixed by an assumed volume for each oxide, which the added thickness mostly repeats.", "note": "This is one small glass. Its step scatters from glass to glass by 0.6 to 1.2 V, depending on the layer, so only the mean of many is a prediction. A state's shares are of its weight inside VASP's PAW spheres, and another division would give other shares.", "zero_of_the_shifts": "The blank only adds HfO₂ to HfO₂, which should shift nothing, yet its vacuum step lies 0.26 ± 0.05 V from that of the stack with no layer, for an unknown cause. So the zero of these shifts is unsure by about that much, and those from the blank were mostly more negative than the measured ones.", "threshold_shift_of_all_cells_V": {"mean": -0.5, "standard_error": 0.072, "cells": 128, "mean_from_the_stack_with_no_layer": -0.236}, "r2SCAN": {"vacuum_step_hafnia_less_silica_eV": -1.655, "slab_gap_eV": 3.006, "highest_filled_state_shares": {"O": 0.97, "Si": 0.02, "Hf": 0.0, "Y": 0.02, "Gd": 0.0}, "lowest_empty_state_shares": {"O": 0.14, "Si": 0.0, "Hf": 0.85, "Y": 0.0, "Gd": 0.0}, "threshold_shift_V": 0.26, "largest_force_left_eV_per_angstrom": 0.304, "dopants": {"Gd": {"effective_coordination_number": 5.56, "oxygen_bond_angstrom": 2.349, "share_of_its_oxygens_on_Si": 0.5, "share_of_its_oxygens_on_Hf": 0.45}, "Y": {"effective_coordination_number": 4.83, "oxygen_bond_angstrom": 2.264, "share_of_its_oxygens_on_Si": 0.59, "share_of_its_oxygens_on_Hf": 0.29}}, "Si_O_Si_bridges": 39, "oxygens_on_one_Si": 18, "O_O_bonds": 0}, "structure_from_the_learned_potentials": {"cell_angstrom": [10.5, 10.5, 29.0], "elements": "O O Si O Si O O O O O Si Si O O O O O O O Si O O Si O O O O O Si O O O O Si O Si O Si O O Si O O O Si O O O Si O Si Si Si Si Si O O O O O O O O O Si Si Si Si O Si O Si O O O Hf O O O O O O O Hf Hf O O O O O Hf Hf O O O O O O Hf Hf O O Hf O Hf O O Hf Hf O Hf Hf O O Hf O Hf O O Hf O O O O O O Hf O Hf O O Hf O O O Hf O Hf Hf O O Hf Hf O O Y O Gd Y Gd O O Gd O O O O O Gd O O Y O Y", "tags": "11101100100001111100010011001010101110101001101101000000001100000111111121221212111222211121221111211111122112211222122221212222112211121122211211111111111111111111", "positions_angstrom": [[0.45, 0.516, 12.401], [10.329, 4.352, 9.543], [1.102, 0.64, 9.016], [2.556, 7.418, 8.598], [0.235, 1.762, 11.409], [9.21, 1.399, 14.494], [2.048, 0.667, 7.771], [3.734, 3.728, 5.837], [1.423, 9.65, 9.702], [0.396, 8.59, 7.553], [4.088, 7.032, 8.248], [5.14, 9.681, 6.719], [4.251, 5.845, 7.16], [9.268, 1.794, 10.632], [2.627, 8.67, 14.093], [1.04, 0.495, 15.347], [0.243, 7.378, 9.88], [2.405, 7.152, 11.322], [7.866, 5.01, 7.448], [4.957, 4.532, 6.522], [5.914, 10.472, 7.92], [8.114, 10.492, 9.343], [1.022, 4.642, 8.411], [4.654, 8.32, 7.458], [3.899, 0.528, 13.562], [6.274, 8.871, 10.028], [7.579, 8.41, 7.749], [7.849, 2.363, 8.188], [0.165, 1.849, 15.282], [9.134, 9.117, 5.677], [0.341, 3.246, 11.972], [1.551, 3.405, 7.499], [6.857, 4.169, 9.803], [1.189, 8.236, 8.902], [7.465, 0.801, 16.372], [0.728, 7.147, 11.422], [6.616, 0.734, 14.091], [7.139, 3.821, 8.268], [4.017, 5.212, 11.808], [9.204, 5.132, 5.305], [3.275, 5.867, 10.56], [6.347, 9.361, 5.643], [3.873, 10.435, 6.046], [2.279, 5.058, 9.496], [7.067, 6.909, 19.047], [7.524, 7.031, 5.562], [7.587, 9.157, 12.345], [10.177, 1.013, 8.358], [2.306, 0.413, 6.187], [1.422, 1.604, 10.26], [7.704, 5.474, 5.9], [7.001, 9.549, 8.743], [0.225, 5.644, 5.693], [2.143, 3.384, 5.957], [7.676, 8.526, 6.124], [5.615, 3.677, 7.739], [6.231, 4.824, 5.493], [2.024, 1.841, 5.454], [4.541, 6.512, 9.697], [10.204, 2.408, 16.76], [0.423, 7.21, 5.237], [0.58, 5.734, 7.287], [1.295, 9.807, 5.522], [1.266, 4.502, 5.128], [0.193, 8.676, 5.962], [6.151, 9.279, 11.614], [9.986, 4.442, 11.232], [8.798, 1.418, 9.118], [8.501, 4.522, 11.777], [7.642, 1.67, 15.012], [5.38, 2.758, 13.05], [5.335, 1.15, 13.063], [9.263, 6.881, 22.037], [5.893, 2.238, 18.674], [7.513, 9.634, 23.81], [5.766, 8.345, 23.431], [4.033, 10.492, 20.183], [2.267, 4.361, 21.847], [3.981, 5.416, 20.16], [4.017, 1.951, 23.869], [2.535, 8.084, 18.478], [4.74, 8.065, 15.846], [7.27, 5.452, 19.875], [9.269, 3.103, 23.435], [0.515, 0.517, 22.336], [5.771, 4.353, 21.85], [0.519, 1.951, 23.864], [8.384, 2.946, 19.011], [0.596, 0.37, 20.196], [5.755, 5.48, 13.92], [9.264, 8.346, 23.429], [9.256, 9.403, 19.633], [4.01, 9.636, 23.805], [7.514, 7.194, 23.857], [3.8, 2.874, 19.773], [9.952, 8.235, 17.791], [2.227, 0.404, 18.124], [9.611, 5.681, 18.229], [7.515, 5.762, 22.331], [7.644, 1.255, 18.306], [7.479, 0.298, 20.233], [0.656, 5.612, 20.25], [5.84, 9.531, 19.629], [4.163, 1.861, 16.174], [2.184, 9.615, 19.754], [4.012, 7.196, 23.857], [4.015, 4.391, 23.802], [2.31, 4.219, 19.651], [0.612, 1.665, 18.398], [0.51, 9.637, 23.801], [4.013, 5.764, 22.331], [9.183, 6.991, 16.475], [0.493, 3.14, 19.76], [7.519, 1.949, 23.872], [4.016, 0.517, 22.343], [0.517, 4.392, 23.798], [0.782, 6.95, 18.695], [5.769, 9.604, 21.852], [2.266, 6.884, 22.033], [5.769, 3.1, 23.437], [2.268, 1.632, 22.048], [2.137, 5.528, 18.046], [5.765, 6.878, 22.04], [4.998, 10.231, 17.838], [2.262, 9.607, 21.847], [9.267, 4.356, 21.847], [2.268, 3.103, 23.433], [5.768, 1.628, 22.055], [4.02, 1.558, 18.091], [2.171, 3.04, 17.769], [9.266, 1.632, 22.051], [7.516, 0.515, 22.344], [7.351, 6.909, 17.435], [0.328, 5.993, 15.949], [5.224, 4.796, 17.755], [2.264, 8.348, 23.426], [5.536, 7.556, 19.111], [5.486, 4.086, 19.563], [0.514, 5.766, 22.325], [7.52, 4.39, 23.805], [9.259, 9.607, 21.85], [9.371, 4.416, 19.717], [1.61, 4.457, 16.165], [0.515, 7.196, 23.853], [3.294, 5.273, 15.523], [6.321, 4.468, 11.851], [0.387, 8.37, 12.386], [5.209, 3.842, 15.204], [4.164, 6.896, 13.732], [2.517, 9.59, 12.27], [9.512, 0.427, 18.321], [5.671, 0.384, 11.662], [3.083, 10.258, 15.489], [0.269, 5.719, 11.885], [7.87, 7.923, 20.02], [7.258, 3.175, 15.249], [0.495, 8.348, 20.102], [1.039, 3.13, 14.788], [4.076, 6.674, 17.476], [8.544, 8.396, 15.214], [4.899, 8.465, 12.292], [6.614, 9.156, 16.241], [7.394, 9.562, 18.231], [9.358, 9.605, 13.372]]}, "structure_after_r2SCAN": {"cell_angstrom": [10.5, 10.5, 29.0], "elements": "O O Si O Si O O O O O Si Si O O O O O O O Si O O Si O O O O O Si O O O O Si O Si O Si O O Si O O O Si O O O Si O Si Si Si Si Si O O O O O O O O O Si Si Si Si O Si O Si O O O Hf O O O O O O O Hf Hf O O O O O Hf Hf O O O O O O Hf Hf O O Hf O Hf O O Hf Hf O Hf Hf O O Hf O Hf O O Hf O O O O O O Hf O Hf O O Hf O O O Hf O Hf Hf O O Hf Hf O O Y O Gd Y Gd O O Gd O O O O O Gd O O Y O Y", "tags": "11101100100001111100010011001010101110101001101101000000001100000111111121221212111222211121221111211111122112211222122221212222112211121122211211111111111111111111", "positions_angstrom": [[0.562, 0.541, 12.411], [10.329, 4.34, 9.536], [1.102, 0.631, 9.006], [2.556, 7.418, 8.598], [0.322, 1.769, 11.397], [9.379, 1.421, 14.359], [2.048, 0.667, 7.771], [3.734, 3.728, 5.837], [1.42, 9.647, 9.705], [0.396, 8.59, 7.553], [4.088, 7.032, 8.248], [5.14, 9.681, 6.719], [4.251, 5.845, 7.16], [9.332, 1.748, 10.65], [2.6, 8.628, 14.05], [1.144, 0.738, 15.712], [0.237, 7.359, 9.855], [2.386, 7.118, 11.312], [7.866, 5.01, 7.448], [4.957, 4.532, 6.522], [5.914, 10.472, 7.92], [8.083, 10.505, 9.391], [1.022, 4.642, 8.411], [4.654, 8.32, 7.458], [4.076, 0.397, 13.587], [6.248, 8.807, 9.963], [7.579, 8.41, 7.749], [7.849, 2.363, 8.188], [0.209, 1.984, 15.246], [9.134, 9.117, 5.677], [0.436, 3.261, 11.93], [1.551, 3.405, 7.499], [6.888, 4.206, 9.786], [1.189, 8.236, 8.902], [7.561, 0.97, 16.187], [0.714, 7.135, 11.398], [6.835, 0.742, 13.875], [7.139, 3.821, 8.268], [3.998, 5.185, 11.804], [9.204, 5.132, 5.305], [3.267, 5.841, 10.551], [6.347, 9.361, 5.643], [3.873, 10.435, 6.046], [2.27, 5.049, 9.49], [7.262, 6.948, 18.852], [7.524, 7.031, 5.562], [7.494, 9.026, 12.3], [10.165, 0.988, 8.358], [2.306, 0.413, 6.187], [1.47, 1.61, 10.221], [7.704, 5.474, 5.9], [7.001, 9.549, 8.743], [0.225, 5.644, 5.693], [2.143, 3.384, 5.957], [7.676, 8.526, 6.124], [5.615, 3.677, 7.739], [6.231, 4.824, 5.493], [2.024, 1.841, 5.454], [4.529, 6.498, 9.698], [10.13, 2.586, 16.689], [0.423, 7.21, 5.237], [0.58, 5.734, 7.287], [1.295, 9.807, 5.522], [1.266, 4.502, 5.128], [0.193, 8.676, 5.962], [6.093, 9.22, 11.529], [10.004, 4.415, 11.219], [8.799, 1.416, 9.13], [8.534, 4.394, 11.788], [7.802, 1.755, 14.787], [5.418, 2.707, 12.957], [5.426, 1.105, 12.988], [9.53, 6.809, 21.72], [6.07, 1.959, 18.526], [7.781, 9.562, 23.493], [6.033, 8.273, 23.113], [4.266, 10.46, 19.899], [2.535, 4.29, 21.53], [4.278, 5.329, 19.845], [4.284, 1.879, 23.552], [2.707, 8.053, 18.12], [4.861, 8.068, 15.611], [7.465, 5.529, 19.68], [9.537, 3.031, 23.118], [0.782, 0.446, 22.019], [6.038, 4.281, 21.533], [0.786, 1.88, 23.547], [8.151, 3.14, 19.0], [0.889, 0.334, 19.872], [5.857, 5.537, 13.775], [9.531, 8.274, 23.112], [9.505, 9.392, 19.355], [4.278, 9.564, 23.488], [7.782, 7.122, 23.54], [4.049, 2.837, 19.472], [10.084, 8.259, 17.574], [2.516, 0.322, 17.874], [9.746, 5.698, 18.008], [7.782, 5.69, 22.013], [7.955, 1.344, 18.09], [7.785, 0.286, 19.951], [0.897, 5.565, 19.947], [6.073, 9.592, 19.314], [4.435, 1.857, 15.947], [2.426, 9.538, 19.464], [4.28, 7.124, 23.539], [4.282, 4.319, 23.485], [2.568, 4.158, 19.381], [0.902, 1.56, 17.97], [0.778, 9.565, 23.484], [4.281, 5.693, 22.013], [9.311, 7.048, 16.265], [0.661, 3.082, 19.346], [7.786, 1.877, 23.554], [4.283, 0.446, 22.025], [0.784, 4.32, 23.481], [0.966, 6.907, 18.373], [6.036, 9.532, 21.535], [2.533, 6.812, 21.715], [6.037, 3.028, 23.12], [2.535, 1.56, 21.731], [2.368, 5.483, 17.833], [6.032, 6.806, 21.723], [5.086, 10.117, 17.499], [2.53, 9.536, 21.53], [9.535, 4.285, 21.53], [2.535, 3.031, 23.116], [6.036, 1.556, 21.738], [4.232, 1.519, 17.825], [2.398, 3.008, 17.465], [9.533, 1.56, 21.734], [7.784, 0.443, 22.026], [7.505, 6.929, 17.225], [0.615, 6.197, 15.936], [5.501, 4.63, 17.497], [2.531, 8.276, 23.109], [5.735, 7.612, 18.906], [5.854, 3.917, 19.295], [0.782, 5.695, 22.008], [7.787, 4.318, 23.488], [9.526, 9.535, 21.533], [9.619, 4.35, 19.417], [1.796, 4.551, 15.997], [0.783, 7.124, 23.535], [3.462, 5.31, 15.337], [6.378, 4.455, 11.814], [0.375, 8.388, 12.321], [5.363, 3.847, 15.098], [4.188, 6.837, 13.601], [2.586, 9.587, 12.21], [9.736, 0.452, 18.094], [5.68, 0.339, 11.57], [3.231, 10.068, 15.522], [0.206, 5.734, 11.884], [8.072, 8.017, 19.747], [7.467, 3.288, 14.882], [0.734, 8.304, 19.794], [1.081, 3.23, 14.701], [4.338, 6.626, 17.312], [8.674, 8.473, 15.035], [4.795, 8.456, 12.151], [6.708, 9.274, 15.965], [7.554, 9.665, 17.911], [9.316, 9.626, 13.169]]}, "run_times": ["melt and quench of 2 cells with the learned potential PET-MAD, 64 runs (164 atoms): 1,919 to 4,267 s each on 4 vCPUs (AMD EPYC, Intel Xeon).", "r²SCAN relaxation in VASP, 128 runs (164 atoms): 941 to 3,904 s each on 16 vCPUs (AMD EPYC, Intel Xeon).", "HSE06 single point in VASP, 4 runs (164 atoms): 1,253 to 2,311 s each on 16 vCPUs (AMD EPYC, Intel Xeon)."]}